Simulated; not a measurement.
{"material": "amorphous Zr₅₁Mo₄₉", "nominal_atomic_percent": {"Mo": 49.0, "Zr": 51.0}, "how_its_cells_were_made": "The learned potential PET-MAD-S 1.6 cooled 6 melts of about 100 atoms (starting temperature 1800 to 2100 K) at 14 to 17 K/ps, with its pressure corrected to DFT's, to 45% of their starting temperature, and then to 300 K in a few ps. VASP, in r²SCAN at one k-point, without spin, then relaxed each glass's atoms and volume at 0 K. So fast a quench leaves more disorder than a real glass has, and the composition may really crystallise or unmix.", "cell": "Number 5 of 6. One cell's values scatter about the glass's.", "atoms_in_the_cell": {"Mo": 49, "Zr": 51}, "structure": {"method": "A learned potential's quench, relaxed in r²SCAN by VASP.", "cubic_cell_side_angstrom": 12.504, "positions_angstrom": {"Mo": [[1.58, 4.32, 7.01], [9.59, 9.76, 0.8], [5.57, 6.69, 10.79], [6.56, 10.95, 3.77], [4.27, 4.3, 11.1], [11.45, 11.45, 11.4], [1.14, 9.96, 2.93], [4.85, 8.14, 0.41], [10.88, 7.19, 0.65], [2.29, 8.69, 0.61], [2.96, 0.03, 10.09], [11.92, 6.45, 5.96], [6.93, 4.73, 11.36], [2.42, 10.04, 5.28], [11.25, 5.37, 10.63], [2.09, 12.36, 6.7], [5.18, 7.74, 7.96], [10.98, 2.78, 11.51], [12.21, 9.41, 0.64], [5.89, 9.17, 10.11], [3.59, 5.19, 8.68], [4.85, 0.28, 7.8], [12.5, 1.4, 1.2], [7.25, 7.29, 6.65], [5.68, 11.69, 10.02], [9.97, 8.83, 6.47], [0.56, 7.04, 11.78], [6.37, 8.58, 2.51], [4.77, 0.42, 2.75], [8.59, 7.18, 2.38], [5.51, 2.83, 0.62], [7.36, 0.7, 11.41], [0.43, 1.63, 6.18], [0.58, 8.36, 5.0], [10.07, 0.78, 10.08], [9.05, 11.11, 2.98], [4.74, 0.42, 0.16], [5.01, 8.85, 5.43], [9.16, 11.14, 5.57], [8.03, 8.28, 8.91], [0.41, 1.33, 11.06], [7.89, 8.87, 4.63], [10.52, 2.76, 1.7], [1.54, 5.54, 4.81], [2.93, 1.95, 11.64], [8.87, 6.36, 10.36], [3.43, 4.77, 3.28], [8.14, 2.76, 12.38], [11.65, 11.5, 2.13]], "Zr": [[8.78, 3.36, 9.5], [0.21, 12.39, 8.59], [2.58, 2.22, 8.55], [6.66, 10.78, 0.6], [2.54, 7.46, 6.82], [4.46, 5.4, 6.08], [5.59, 3.07, 3.68], [2.95, 7.54, 10.23], [3.97, 10.36, 2.47], [9.23, 6.36, 5.03], [4.45, 12.01, 5.31], [1.77, 11.89, 0.57], [3.59, 7.48, 3.49], [7.65, 0.6, 8.36], [10.51, 1.09, 3.86], [5.5, 2.18, 10.1], [1.68, 0.17, 3.61], [9.4, 5.07, 0.38], [7.76, 7.93, 12.24], [11.06, 5.55, 3.12], [9.83, 6.0, 7.92], [7.33, 0.8, 5.18], [9.66, 0.18, 0.47], [5.46, 2.69, 7.06], [3.07, 5.78, 0.54], [7.97, 3.8, 6.19], [0.99, 9.98, 10.47], [6.58, 5.24, 8.53], [10.19, 1.07, 6.98], [0.21, 4.4, 0.78], [6.44, 6.18, 4.18], [3.61, 10.26, 8.12], [10.75, 8.48, 10.5], [11.86, 3.07, 8.7], [7.39, 0.99, 2.09], [0.33, 9.34, 7.6], [8.37, 3.84, 3.07], [6.09, 5.66, 1.33], [6.85, 10.34, 7.19], [8.47, 10.69, 10.63], [2.9, 2.47, 1.79], [0.36, 6.35, 8.66], [11.08, 3.79, 5.8], [3.02, 2.5, 5.19], [0.86, 7.03, 2.35], [10.16, 10.74, 8.31], [3.85, 10.37, 11.58], [10.77, 8.85, 3.48], [1.44, 4.35, 10.57], [0.54, 3.21, 3.58], [12.0, 11.24, 5.39]]}}, "density": {"method": "The volume that VASP's r²SCAN gave after the learned potential's quench.", "known_error": "Against 31 measured amorphous metals it was 3% high on average, and its root-mean-square error in a change was 9%.", "g_per_cm3": 7.94}, "resistivity": {"method": "Calculated by the Kubo–Greenwood formula, in r²SCAN without spin, by our plane-wave PAW DFT code, at 500 eV on a shifted 3×3×3 mesh. The formula's delta function is broadened to a half-width of 0.1 eV at 1/e of its height. The conductivity is averaged over the axes. The structure is VASP's relaxed one, with no thermal motion, so the temperature enters only by the Fermi function. Spin–orbit coupling, localisation beyond the cell, and a real sample's impurities, voids and surfaces are left out.", "known_error": "It narrowly missed our bar on 93 measured amorphous metals with under 40% of Mn, Fe and Co. It was about 10% low on average, and the root-mean-square error of the logarithm was 26% (32% among films), against 53% for one constant. By a split made afterwards, the 71 that are based on transition metals give 21% against 28%, with 83% of clearly different pairs in the right order, where our bar is 85%. All ten that measure over 300 µΩ cm came out at 0.4 to 0.7 of that. Only one of the 93 held nitrogen, and none was a boride or phosphide of an early transition metal.", "at_300_k_microohm_cm": 126.0, "at_other_broadenings_microohm_cm": {"0.05 eV": 120.0, "0.2 eV": 130.0, "0.4 eV": 125.0}, "notes_on_the_results": {"cautions": ["Among the checked alloys that were calculated at 100 to 200 µΩ cm, one constant did as well as this method (22%), so a small difference from another such alloy may not be real."]}}, "density_of_states": {"method": "Our sums over the same levels, in r²SCAN without spin, by our plane-wave PAW DFT code, each broadened by exp(−x²/s²) with s = 0.15 eV, and counting both spins.", "known_error": "It wasn't checked against measurements. A measured Sommerfeld coefficient is larger than the bare one, by the electrons' coupling to vibrations and spins.", "at_the_fermi_level_per_ev_and_atom": 0.97}, "run_times": ["r²SCAN ground state and Kubo–Greenwood sums in our DFT code (100 atoms): 391 s on 16 vCPUs (AMD EPYC)."]}